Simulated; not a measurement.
{"formula": "Y2Rh5GaB2", "space_group": "P4/mbm", "property": "electric field gradients and quadrupole couplings", "method": {"name": "r²SCAN", "program": "dft", "known_error": "In our tests on 74 crystals, 83 quadrupole couplings of various elements lay typically 10% from the measured ones, and within 25% four times in five, though small ones can be far off."}, "notes": ["The gradients are for atoms at rest. Vzz is the tensor's principal value of largest size. A coupling is the size of eQVzz/h, for the isotope's tabulated quadrupole moment Q (Stone, IAEA, INDC(NDS)-0833, 2021). A site's number counts its element's sites in the structure's order."], "caution": "Some of these results are doubtful; see the notes after them.", "values": {"sites": {"Y": {"Vzz_1e21_V_per_m2": 9.05, "asymmetry": 0.65}, "Rh1": {"Vzz_1e21_V_per_m2": -9.26, "asymmetry": 0.12}, "Rh2": {"Vzz_1e21_V_per_m2": -4.76, "asymmetry": 0.16}, "Ga": {"Vzz_1e21_V_per_m2": 6.11, "asymmetry": 0.0, "Vzz_axis": "along c", "isotope": "69Ga", "quadrupole_coupling_size_MHz": 25.2, "highest_NQR_line_MHz": 12.6}, "B": {"Vzz_1e21_V_per_m2": -0.36, "asymmetry": 0.55, "isotope": "11B", "quadrupole_coupling_size_MHz": 0.351, "highest_NQR_line_MHz": 0.184}}}, "structure": {"cell": {"a": 9.456, "c": 3.161}, "sites": [["Y", "4g", 0.1758, 0.6758, 0], ["Rh", "2c", 0, 0.5, 0.5], ["Rh", "8j", 0.0696, 0.2194, 0.5], ["Ga", "2a", 0, 0, 0], ["B", "4g", 0.3778, 0.8778, 0]], "relaxed_in": "r²SCAN", "starting_structure": "a calculated one from the Alexandria database"}, "ground_state": {"method": "r²SCAN", "program": "dft", "energy_above_hull_meV_per_atom": 0, "magnetic_order": "none"}, "notes_on_the_results": {"notes": ["By Löwdin's projections, Ga's p orbital along the axis of Vzz holds 0.67 electrons, and the two across it 0.87 each on average. These counts move charge from anions to cations, so they compare only between sites with like neighbours, and to about 0.03 electron. In our tests such counts followed large changes of a gradient, but not always those of about 10%.", "At Y, Rh1, Rh2 and B, a coarser mesh of k-points may change the gradient by up to a quarter, or by 0.04 × 10²¹ V/m² where it is small."]}, "run_times": {"this_property": ["r²SCAN single point with electric field gradients, 2 runs (20 atoms): 15 s (324 k-points) and 19 s (640 k-points) on 16 vCPUs (AMD EPYC).", "r²SCAN single point (20 atoms, 324 k-points): 23 s on 16 vCPUs (Intel Xeon).", "Together these used 15 vCPU-minutes."]}}